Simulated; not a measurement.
{"formula": "V4SnGeN2", "space_group": "P-6m2", "property": "magnetocrystalline anisotropy and orbital moments", "method": {"name": "r²SCAN with spin–orbit coupling, in the projected form, by second variation, summed by tetrahedra", "program": "dft", "known_error": "On 20 ferromagnetic metals in our tests, given their measured structures and orders, it had the measured easy direction for 16 and the anisotropy constant within a factor of two for 10, but another order can reverse its sign. r²SCAN has no unique form for spins that can tilt. On 60 random magnets with small cells, in the DFT code but with smearing, older PAW data and coarser k-meshes, the spin–orbit part in its multicollinear form, which we trust less, differed from the projected form's by a median of 21%, and had the other sign for 6. In the projected form, second variation came within 10% of self-consistent runs for 56 of the 58 of those that had both."}, "notes": ["In the calculated order, spins are opposed in all of the V1–V2 pairs at 2.68 Å and in none of the V1–V1 pairs at 3.07 Å. An element's sites are numbered as they come in the structure. The real crystal's pattern can be another.", "The anisotropy is for 0 K, and includes the dipolar energy. We haven't tested the orbital moments against measurements.", "The remaining notes are on the crystal's structure and ground state.", "r²SCAN can give a metal moments that are too large, or that the real one lacks, and can choose the wrong order."], "values": {"anisotropy_constant_MJ_per_m3": 0.16, "anisotropy_energy_meV_per_magnetic_atom": 0.026, "easy_axis": "c", "direction_is_clear_of_the_k_point_error": true, "orbital_moments_μB": {"spins along c": {"V1": -0.013, "V2": -0.015}, "spins along a": {"V1": -0.013, "V2": -0.016}}}, "structure": {"cell": {"a": 3.071, "c": 12.547}, "sites": [["V", "2g", 0, 0, 0.3404], ["V", "2h", "1/3", "2/3", 0.1803], ["Sn", "1a", 0, 0, 0], ["Ge", "1d", "1/3", "2/3", 0.5], ["N", "2i", "2/3", "1/3", 0.2595]], "relaxed_in": "r²SCAN", "starting_structure": "a calculated one from the Open Quantum Materials Database"}, "ground_state": {"method": "r²SCAN", "program": "dft", "energy_above_hull_meV_per_atom": 105, "magnetic_order": "ferrimagnetic"}, "notes_on_the_results": {"notes": ["Spin–orbit coupling is added to the collinear state by second variation. In r²SCAN the spin moments within atomic spheres are V1 −1.11, V2 1.22, Sn −0.06, Ge 0.06 μB.", "The easy axis is c. Spins at right angles to it, along a, cost 0.0256 meV per magnetic atom more, so K = 0.160 MJ/m³, to within about 0.024 from the k-points and how they are summed.", "In meV per magnetic atom, the energy along a less that along c is made of +0.055 from spin–orbit coupling in second variation with smearing, +0.001 from removing the smearing and −0.030 from the dipolar fields between the atoms (without a sample's shape). Half the change in each element's spin–orbit energy is V +0.034, Sn +0.019, Ge +0.002, N +0.001. That splits what two elements cause together equally between them, and would add up to the first part if second order were exact.", "Orbital moments are means over a site's atoms, projected on orthogonalised (Löwdin) atomic orbitals, in second variation, and positive where parallel to the atom's spin.", "The dipolar part is summed over the spin density of the run without spin–orbit coupling. It leaves out each atom's field on itself, taking an atom to be all the points that lie nearest to it. With touching spheres as the atoms, it would be −0.028 meV per magnetic atom, in place of −0.030.", "In its projected form, r²SCAN sees the spin density only along the direction that is being tested, so a tilt of the spins away from that direction has no exchange field.", "The finest k-mesh has 11,664 points. The directions' energies are summed on it by tetrahedra, which have no smearing but converge more slowly with the k-mesh. The density, the spin and orbital moments and the elements' shares have a Gaussian smearing of 0.1 eV. The PAW data and the cutoff, of 561 eV, are the defaults of the DFT code."]}, "run_times": {"this_property": ["r²SCAN single point (8 atoms, 432 k-points, spin-polarised): 20 s on 4 vCPUs (Intel Xeon).", "NumPy and SciPy, dipolar sum over the spin density: 4 s on 4 vCPUs (Intel Xeon).", "r²SCAN single point with force-theorem magnetic anisotropy, continued from the converged state, 2 runs (8 atoms, 432 k-points, spin-polarised): 2.5 min (3,456-point k-mesh for the non-self-consistent bands) and 6.1 min (11,664-point k-mesh for the non-self-consistent bands) on 4 vCPUs (Intel Xeon).", "Together these used 36 vCPU-minutes."]}}